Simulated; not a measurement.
{"step": "Ir(CH2CHCH2)3* → Ir(CH2CHCH2)2(CH2CHCH)* + H*", "covered_by": "O*, 12 in the cell, or 7.4 a nm²", "face": "Ir(111)", "about": "Part of a network of reactions for the thermal atomic layer deposition of Ir on itself. The slab was cut from the crystal at rev-vdW-DF2's lattice (a = 3.859 Å), and is 11.1 Å thick, with its lowest 67% of atoms held. In rev-vdW-DF2's tests of this slab with Cl, CO and an adatom, a finer k-mesh than the energies' moved an energy of adsorption by up to 0.02 eV (1.0%), a wider cell (where the site was the same) by 0.05 eV (2.3%), and more held layers by 0.06 eV (2.9%), where the percentages are of those energies' mean size.", "method": "Plane-wave PAW DFT in our DFT code. rev-vdW-DF2 made the structures and vibrations, from starts that learned potentials proposed, and r²SCAN+rVV10, optB88-vdW and RPBE are single points on those structures. optB88-vdW is close kin to rev-vdW-DF2, so their agreement shows little. RPBE has no dispersion, so it binds large fragments too weakly, to the slab and to each other. A star marks what is adsorbed. Energies are electronic, with no zero-point energy unless they say so. PET-MAD ran with D3 dispersion. The slab is Ir150, with its lowest 100 atoms held, in a cell of 1.61 nm² by 32.5 Å, with a dipole correction. Its k-mesh is 2×2 shifted for structures and 3×3 shifted for energies, which are extrapolated from a Gaussian smearing of 0.2 eV. Each energy had a search for lower electronic states. rev-vdW-DF2's also tested for a magnet, and the other methods have spin only where it found one. In a bond or a structure the slab's atoms are marked (s) and the layer's (l), and z is from the slab's highest atom under the layer alone. Atoms count as bonded within 1.22 times the sum of their covalent radii plus 0.1 Å, and hollows of different stacking aren't told apart. Wavenumbers are with the slab held still, so by the reduced mass the stretch of a bond to one of its atoms is too low, by up to about half where that atom is much the lighter. The layer is held still too, so the stretch of a heavy atom's bond to one of its light atoms can be several times too low. The layer's copies are spectators, and whatever the equation names is added to them. Every structure has that same count, which stay whole on the slab but are arranged anew, and its energy is taken against the layer alone, as its own search arranged it, which needn't be the lowest way. What is added can squeeze the spectators into the rest of a small cell, which can cost more than on a wide face at this coverage. Only a metal atom that is added, bare or in a complex, may bond to spectators, and not if one of its ligands is their like. Any other bond to one counts as another species, and so as another step. Whether such a layer would form, or last at a process's temperature, isn't tested here. Each reactant and product is at its lowest found, in a cell of its own with the whole layer. But Ir(CH2CHCH2)3* was sought by landing the free molecule, so a lower form may lie behind a barrier. A path may pass through such a form, and the values still count from the given one.", "the_layer_alone_in_rev-vdW-DF2": {"copies_by_their_bonds": {"O to 3 Ir": 12}}, "search": "The learned potential PET-MAD began 18 scans and 40 guesses with the bonds half made, tried tops in 64 further arrangements of the spectators, and refined the lowest. A further search put DFT's top on the clean face among the spectators. DFT tried only the lowest few paths, and a lower one may exist. Moves between sites, of the spectators too, are taken to be faster than the step.", "known_errors": ["Against 15 barriers of small molecules on Ru, Rh, Ir and NiAl, derived from measurements (three are those of functionals that match molecular beams, one of them RPBE), the mean absolute error was 0.41 eV (46% of the mean size) in rev-vdW-DF2, 0.50 (55%) in r²SCAN+rVV10, 0.35 (39%) in optB88-vdW and 0.16 (18%) in RPBE. On average rev-vdW-DF2 put the 7 from the gas 0.56 eV (77%) too low, the 5 splittings on the surface 0.29 eV (31%) too low and the 3 recombinations 0.28 eV (22%) too high. In rev-vdW-DF2, 29 differences between them of over 0.2 eV (0.87 on average) were 58% off, and 86% had the right sign. So rev-vdW-DF2 missed our pass mark (0.2 eV and 25%, with differences under 50% off and 85% right in sign). RPBE met it. Trends between faces are barely tested. No measured case had a halogen, a precursor or a large ligand, or was on Mo or a silicide.", "In all 26 whole reactions that were checked against tabulated enthalpies (of metal halides, carbonyls and RuO₄), all four methods put the way from the gaseous precursor to the film too far uphill, by a mean 1.6 to 1.9 eV a molecule (47% to 57% of the mean size). Their spread doesn't show this error, and how it's shared among the steps is unknown.", "That check is of clean faces. Among spectators only two values were checked, water's binding among O on Ru and CO's barrier to burning among O on Rh (with 0.44 of a layer, against the measured 0.5), and the mean absolute error was 0.18 eV (20% of the mean size) in rev-vdW-DF2, 0.33 (37%) in r²SCAN+rVV10, 0.18 (21%) in optB88-vdW and 0.27 (30%) in RPBE. These are too few for a pass.", "A lower arrangement may exist. A fragment that is no step's reactant has seldom had such a start.", "Of 161 random states and tops on covered faces, a search twice as long from another seed found one lower by over 0.1 eV for 29 (18%), by 1.12 eV at most, and only a higher one for 25. It found one for 1 of the 2 that had none.", "In 14 random cases with no spin in the narrower cells, VASP's r²SCAN+rVV10 gave the saddles' heights over their two ends within 0.008 eV of this program's on average (1.0% of their mean size), and 0.04 eV at worst."], "outcome": "The top is a saddle that was converged on DFT's forces, with a negative curvature along its mode. DFT relaxations from its two sides gave the structures before and after it. Those could stop at 0.05 eV/Å, so either may be a shelf and no true minimum.", "top_above_the_reactants_eV": {"covered": {"rev-vdW-DF2": 0.3, "r²SCAN+rVV10": 0.18, "optB88-vdW": 0.36, "RPBE": 0.89, "range": "0.71 eV, 164% of their mean size (0.18 eV without RPBE)"}, "clean": {"rev-vdW-DF2": 0.33, "r²SCAN+rVV10": 0.24, "optB88-vdW": 0.4, "RPBE": 0.85}}, "top_above_the_free_molecule_eV": {"covered": {"rev-vdW-DF2": -1.0, "r²SCAN+rVV10": -1.43, "optB88-vdW": -1.1, "RPBE": 1.15, "range": "2.58 eV, 221% of their mean size (0.43 eV without RPBE)", "signs": "differ, but only by RPBE's"}, "clean": {"rev-vdW-DF2": -1.14, "r²SCAN+rVV10": -1.56, "optB88-vdW": -1.13, "RPBE": 0.9}}, "rise_of_the_top_from_the_clean_face_eV": {"rev-vdW-DF2": 0.15, "r²SCAN+rVV10": 0.12, "optB88-vdW": 0.04, "RPBE": 0.25, "range": "0.21 eV, 150% of their mean size (0.11 eV without RPBE)", "signs": "agree"}, "rates": {"about": "By transition-state theory, at kT/h over the highest in free energy of the top and the two sides, with no tunnelling, diffusion or count of equivalent paths. Where two fragments meet, a constant is per site, and is to be multiplied by both coverages. The adsorbate's atoms vibrate harmonically on a rigid slab, with imaginary modes and those under 50 cm⁻¹ raised to that, which understates the entropy of what is loosely bound. They leave out the layer's own vibrations and the entropy of its arrangements. The products apart have no energy here, so no rise to them is counted.", "°C": [200, 300, 400], "forward": {"rev-vdW-DF2_zero_point_change_to_the_top_eV": -0.1, "rev-vdW-DF2_prefactor_over_the_top_at_300_°C_per_s": "5.3e+11", "log10_rate_constant_per_s": {"rev-vdW-DF2": [9.5, 9.9, 10.2], "r²SCAN+rVV10": [10.8, 11.0, 11.1], "optB88-vdW": [8.8, 9.4, 9.7], "RPBE": [3.2, 4.7, 5.8], "range": [7.6, 6.3, 5.3], "range_without_RPBE": [2.0, 1.6, 1.4]}}, "from_the_gas": {"about": "Of an ideal gas that is trapped at every collision, and then either leaves or takes this step, on 15 sites a nm². It assumes a free way to where the path begins, which may be a ready hole in the layer, so the real chance may be orders of magnitude lower.", "collisions_per_site_and_s_at_10_Pa": [4500.0, 4100.0, 3800.0], "log10_chance_per_collision_if_the_way_in_is_free": {"rev-vdW-DF2": [0.0, 0.0, 0.0], "r²SCAN+rVV10": [0.0, 0.0, 0.0], "optB88-vdW": [0.0, 0.0, 0.0], "RPBE": [-18.5, -16.2, -14.7], "range": [18.5, 16.2, 14.7], "range_without_RPBE": [0.0, 0.0, 0.0]}}}, "in_rev-vdW-DF2": {"apart": {"Ir(CH2CHCH2)3*": "C to 1 Ir"}, "along_the_path": {"before": {"eV_against_the_top_on_the_structures_mesh": -0.22, "parting_C2–H3_Å": 1.15, "bonded": "C to 1 Ir; Ir to a spectator's O"}, "top": {"eV_against_the_top_on_the_structures_mesh": 0.0, "parting_C2–H3_Å": 1.51, "bonded": "C to 2 Ir; H to 1 Ir; Ir to a spectator's O"}, "after": {"eV_against_the_top_on_the_structures_mesh": -0.29, "parting_C2–H3_Å": 2.28, "bonded": "C to 2 Ir; H to 1 Ir; Ir to a spectator's O"}}, "at_the_top": {"bonds_to_the_slab_Å": {"C2–Ir(s)": [2.12, 2.22], "H3–Ir(s)": [1.66]}, "own_bonds_Å": {"Ir1–C5": 2.28, "C2–C5": 1.49, "Ir1–C7": 2.25, "C5–C7": 1.4, "Ir1–C10": 2.16, "Ir1–C13": 2.18, "C10–C13": 1.44, "Ir1–C15": 2.23, "C13–C15": 1.41, "Ir1–C18": 2.25, "Ir1–C21": 2.13, "C18–C21": 1.41, "Ir1–C23": 2.14, "C21–C23": 1.45}, "bader_charge_e": 0.69, "bader_charges_e": {"Ir1": 0.74, "C2": -0.18, "C5": -0.07, "C7": -0.08, "C10": -0.11, "C13": -0.06, "C15": -0.09, "C18": -0.11, "C21": -0.05, "C23": -0.08}, "work_function_eV": {"the_layer_alone": 6.26, "with_it": 4.52}, "wavenumbers_cm-1": "679i 36 56 79 84 110 153 165 187 234 251 265 295 301 319 348 384 394 414 417 436 439 550 554 588 631 778 791 797 812 835 905 910 914 939 943 956 961 973 979 984 995 1012 1016 1023 1094 1152 1183 1213 1220 1231 1247 1365 1381 1387 1440 1459 1463 1483 1486 1934 2990 3006 3027 3029 3036 3044 3047 3085 3090 3097 3103 3116 3124 3131", "to_the_nearest_spectators_Å": ["Ir1–O(l) 2.28", "H6–O(l) 2.18", "H19–O(l) 2.31"], "structure_Å": "Ir1 0.00 0.00 3.56; C2 2.42 0.64 1.76; H3 3.91 0.43 1.67; H4 2.48 1.65 2.19; C5 2.13 -0.36 2.82; H6 2.13 -1.41 2.54; C7 2.17 -0.05 4.19; H8 2.50 0.94 4.52; H9 2.29 -0.85 4.91; C10 -2.03 -0.71 3.69; H11 -2.70 -0.43 2.87; H12 -2.43 -0.52 4.69; C13 -1.16 -1.84 3.48; H14 -1.14 -2.33 2.50; C15 -0.13 -2.07 4.40; H16 -0.26 -1.91 5.47; H17 0.66 -2.78 4.11; C18 0.31 2.22 3.52; H19 0.08 2.75 2.60; H20 1.29 2.44 3.95; C21 -0.74 1.82 4.38; H22 -1.79 2.03 4.13; C23 -0.35 0.94 5.45; H24 0.58 1.15 5.99; H25 -1.13 0.50 6.08; Ir(s) 1.17 0.56 0.05; Ir(s) 3.78 0.49 0.02; O(l) -0.26 -0.27 1.31; O(l) 1.02 -2.75 1.23; O(l) -1.64 2.06 1.23"}}, "notes": ["Ir(CH2CHCH2)3* is bound differently on the clean face (C to 1 Ir (×2)), so the two faces' values are of unlike states.", "In RPBE the reactant lies above the free molecule at this structure, so barriers and rates from that state mean little there."], "doubts": ["The barrier to getting through the layer from the gas has no estimate here, and may be what limits this step."], "run_times": ["a search for a fragment's layers with the learned potential PET-MAD (179 atoms): 2,130 s on 16 vCPUs (AMD EPYC).", "anneals by molecular dynamics, and relaxations with a learned potential, and not DFT (162 atoms): 146 s on one shared H100.", "relaxations with a learned potential, and not DFT (162 atoms): 1 s on one shared H100.", "rev-vdW-DF2 relaxation of a slab in our DFT code, 4 runs (162 atoms): 179 to 242 s each on 16 vCPUs (AMD EPYC).", "a run of our DFT code that needed more memory, 3 runs (162 to 187 atoms): 199 to 439 s each on 16 vCPUs (AMD EPYC, Intel Xeon).", "rev-vdW-DF2 single point on a slab in our DFT code, with a search for lower electronic states, 3 runs (162 to 187 atoms): 723 to 922 s each on 32 vCPUs (AMD EPYC, Intel Xeon).", "a search for a fragment's poses with the learned potential PET-MAD (175 atoms): 2,022 s on 16 vCPUs (AMD EPYC).", "a search for a step's saddles with the learned potential PET-MAD, 3 runs (175 to 187 atoms): 664 to 3,480 s each on 16 vCPUs (AMD EPYC).", "a search for a fragment's poses among spectators with the learned potential PET-MAD (187 atoms): 929 s on 16 vCPUs (Intel Xeon).", "rev-vdW-DF2 search for a saddle and its ends in our DFT code, with the learned potential PET-MAD choosing the steps, 2 runs (187 atoms): 2,659 to 8,347 s each on 16 vCPUs (Intel Xeon).", "r²SCAN+rVV10 single point on a slab in our DFT code, with a search for lower electronic states, 2 runs (162 to 187 atoms): 858 to 968 s each on 16 vCPUs (AMD EPYC).", "optB88-vdW single point on a slab in our DFT code, with a search for lower electronic states, 2 runs (162 to 187 atoms): 267 to 467 s each on 16 vCPUs (AMD EPYC, Intel Xeon).", "RPBE single point on a slab in our DFT code, with a search for lower electronic states, 2 runs (162 to 187 atoms): 201 to 234 s each on 16 vCPUs (AMD EPYC).", "rev-vdW-DF2 single point on a slab in our DFT code, with a search for lower electronic states (162 atoms): 91 s on 16 vCPUs (AMD EPYC).", "rev-vdW-DF2 force constants of an adsorbate by finite differences in our DFT code, 5 runs (187 atoms): 1,739 to 2,744 s each on 16 vCPUs (AMD EPYC, Intel Xeon)."]}